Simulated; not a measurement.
{"material": "amorphous SiO₂/largely crystalline HfO₂ with an oxide layer of 50% Ta and 50% W, at 3.6×10¹⁴ cations/cm²", "family": "thinner and thicker dipole layers between amorphous silica and largely crystalline hafnia", "design": {"dopant": "W", "codopant": "Ta", "share": 50, "cations": 4}, "added_cations_1e14_per_cm2": {"Ta": 1.81, "W": 1.81}, "method": "Learned potentials made this structure. NEP89 quenched the two films, and PET-MAD relaxed them, and then, with every mass set to 25 u, melted the middle of the stack at 5000 K, held it at 3200 K for 4.5 ps, cooled it to 1400 K in 9 ps and then to 100 K, and relaxed it. r²SCAN at 500 eV (PAW, Γ point, dipole correction) then relaxed it for up to 12 steps, towards 0.12 eV/Å. Atoms tagged 0 stayed where the potentials put them, and those tagged 2 moved as one body. The undoped stacks' and crystalline oxides' values were calculated beforehand in the DFT code, with the same PAW files. A threshold shift is the vacuum step of a blank, which is the same stack with a layer of HfO₂, less this stack's. The blank's layer has as many cations as this one. What HSE06 adds to the blank is taken from a blank with eight. No cell was tested for whether bonds still join the silica to the hafnia.", "check_against_measurements": "At this dose the method failed its check. With La, Al and Y, mean shifts from the blank were 0.165 V off, where predicting no shift gives 0.166, though the three came out in the measured order. From the stack with no layer, which wasn't the check's zero, they were 0.05 V off. The measured values were interpolated or scaled from other doses, and the other elements and quantities are unchecked at this one. Measured with Ta alone, in other stacks: about +0.1 V from a cap of unknown dose (Sato et al., VLSI Symposium 2008). No measured shift was compared for W.", "limits": "There is no silicon channel, gate metal or fixed charge, and the layer was put at the interface by hand. The potentials have no explicit long-range electrostatics. PET-MAD's energies favour large dipoles more than r²SCAN's do, so it probably exaggerates differences between layers. The slab's free faces can set its gap. The melt's height is fixed by an assumed volume for each oxide, which the added thickness mostly repeats.", "note": "This is one small glass. Its step scatters from glass to glass by 0.6 to 1.2 V, depending on the layer, so only the mean of many is a prediction. A state's shares are as the DFT code divides it among the atoms, and another division would give other shares.", "zero_of_the_shifts": "The blank only adds HfO₂ to HfO₂, which should shift nothing, yet its vacuum step lies 0.21 ± 0.05 V from that of the stack with no layer, for an unknown cause. So the zero of these shifts is unsure by about that much, and those from the blank were mostly more negative than the measured ones. This layer's mean shift is negative from the blank and positive from the stack with no layer, so the calculation doesn't show which way it moves a threshold.", "threshold_shift_of_all_cells_V": {"mean": -0.165, "standard_error": 0.078, "cells": 126, "mean_from_the_stack_with_no_layer": 0.047}, "r2SCAN": {"vacuum_step_hafnia_less_silica_eV": -2.184, "slab_gap_eV": 3.52, "highest_filled_state_shares": {"Si": 0.03, "O": 0.94, "Hf": 0.02, "Ta": 0.0, "W": 0.0}, "lowest_empty_state_shares": {"Si": 0.02, "O": 0.38, "Hf": 0.09, "Ta": 0.01, "W": 0.51}, "threshold_shift_V": -0.032, "largest_force_left_eV_per_angstrom": 0.111, "dopants": {"Ta": {"effective_coordination_number": 5.63, "oxygen_bond_angstrom": 1.984, "share_of_its_oxygens_on_Si": 0.08, "share_of_its_oxygens_on_Hf": 0.92}, "W": {"effective_coordination_number": 5.2, "oxygen_bond_angstrom": 1.863, "share_of_its_oxygens_on_Si": 0.55, "share_of_its_oxygens_on_Hf": 0.55}}, "Si_O_Si_bridges": 42, "oxygens_on_one_Si": 12, "O_O_bonds": 0}, "structure_from_the_learned_potentials": {"cell_angstrom": [10.5, 10.5, 29.0], "elements": "Si O Si Si Si O O Si O O Si O O O O O Si O Si O O O O Si O Si Si O O O O Si O O O Si Si Si O O O Si Si Si Si O Si O O O O O O Si O O Si O O O O O O O O O Si O O Si O O Hf Hf O O O O Hf O Hf O O O O O O O Hf O O O O Hf Hf O O O Hf Hf O O Hf Hf O O O Hf O O O O O O O Hf Hf O Hf O O O O O O O O Hf O Hf O Hf Hf O O Hf O Hf O Hf O Hf Hf O O O O O O O O O Ta Ta O W W O O", "tags": "000101000001100001110101011000110100001110110110101011000011010011101011212221211122111211212222122122212211221122212211112211121211211221221111111111111111111", "positions_angstrom": [[4.517, 4.554, 6.445], [3.075, 4.313, 7.138], [4.161, 9.939, 6.462], [8.388, 5.708, 12.84], [8.043, 7.101, 6.528], [3.985, 0.855, 10.533], [4.951, 3.144, 5.788], [3.866, 0.668, 8.943], [1.1, 3.578, 8.805], [8.564, 9.489, 8.893], [5.426, 1.963, 6.805], [9.902, 9.926, 11.207], [2.436, 3.074, 11.159], [9.339, 2.092, 8.533], [1.422, 2.11, 6.698], [8.844, 5.83, 5.931], [1.598, 0.598, 7.278], [7.776, 7.002, 13.565], [2.9, 1.565, 11.554], [7.726, 8.526, 11.33], [9.036, 8.365, 6.589], [6.637, 0.864, 13.951], [6.899, 2.22, 7.371], [8.699, 3.926, 15.377], [2.257, 0.732, 8.757], [5.852, 5.517, 11.368], [9.025, 8.876, 10.359], [7.51, 6.721, 8.025], [4.508, 1.939, 8.159], [8.569, 0.456, 6.636], [1.264, 7.766, 12.146], [0.36, 6.723, 11.277], [5.689, 4.797, 7.552], [9.12, 5.134, 18.727], [2.621, 10.382, 6.242], [6.006, 6.187, 8.324], [9.541, 4.578, 6.646], [8.461, 1.982, 7.152], [5.275, 4.26, 12.213], [5.653, 5.758, 9.81], [10.005, 7.559, 10.157], [9.264, 9.726, 7.426], [4.698, 4.455, 13.754], [4.986, 7.282, 13.486], [1.624, 3.633, 7.252], [1.47, 0.823, 11.641], [0.215, 0.16, 12.384], [5.227, 0.574, 5.99], [7.454, 5.384, 11.572], [0.638, 4.596, 6.387], [1.274, 5.457, 10.86], [5.017, 7.252, 7.603], [9.817, 6.116, 12.318], [7.459, 8.461, 12.958], [9.304, 4.631, 8.28], [4.519, 5.859, 5.454], [5.155, 7.275, 5.977], [0.322, 10.137, 7.471], [5.091, 6.842, 11.941], [3.731, 1.366, 12.933], [6.736, 7.377, 5.593], [10.237, 4.092, 15.981], [4.384, 8.617, 5.555], [4.37, 9.854, 8.101], [8.478, 4.562, 13.939], [10.112, 3.439, 10.76], [1.055, 3.923, 11.471], [8.979, 3.137, 6.13], [3.502, 7.842, 13.908], [10.008, 3.449, 9.165], [3.129, 4.59, 13.576], [8.316, 2.384, 15.188], [3.663, 3.034, 22.026], [2.07, 7.077, 19.265], [8.906, 1.624, 21.541], [3.665, 1.662, 23.5], [1.916, 4.152, 21.724], [3.688, 8.129, 20.004], [0.164, 3.038, 22.022], [7.299, 0.339, 19.258], [5.359, 1.606, 19.317], [1.961, 0.209, 17.507], [5.412, 1.624, 21.54], [3.661, 6.922, 23.471], [5.331, 8.417, 17.798], [8.819, 2.686, 17.965], [5.464, 3.321, 18.001], [1.918, 9.409, 21.712], [5.34, 7.119, 19.414], [0.186, 7.744, 19.76], [7.164, 4.483, 23.545], [1.792, 2.726, 17.953], [3.66, 4.48, 23.546], [0.166, 8.292, 21.992], [5.412, 5.63, 23.11], [8.912, 4.149, 21.729], [9.929, 0.406, 15.771], [3.669, 9.718, 23.53], [8.916, 0.368, 23.118], [7.071, 9.473, 17.795], [5.411, 4.15, 21.734], [0.166, 4.483, 23.539], [7.166, 8.289, 21.996], [1.816, 1.28, 19.372], [0.163, 6.922, 23.464], [5.409, 6.877, 21.518], [3.648, 0.246, 19.333], [8.837, 7.047, 19.297], [5.421, 9.407, 21.715], [1.916, 6.882, 21.514], [1.127, 6.284, 14.467], [3.897, 5.786, 19.015], [7.161, 1.664, 23.502], [0.168, 9.72, 23.53], [0.165, 1.663, 23.491], [9.002, 1.384, 19.522], [3.668, 8.29, 21.994], [7.161, 6.923, 23.473], [3.365, 4.114, 18.077], [3.661, 2.763, 19.819], [1.466, 5.277, 18.575], [2.922, 4.541, 16.283], [8.908, 6.879, 21.515], [7.17, 9.719, 23.536], [5.366, 0.49, 17.601], [6.746, 5.684, 19.002], [0.086, 0.279, 19.428], [1.915, 5.63, 23.103], [7.132, 8.132, 19.886], [7.161, 3.036, 22.027], [7.14, 2.853, 19.885], [4.797, 1.271, 14.506], [8.913, 5.63, 23.105], [8.515, 8.117, 17.712], [5.104, 3.201, 14.701], [5.418, 0.368, 23.119], [1.919, 1.626, 21.539], [1.651, 4.025, 14.743], [8.916, 9.407, 21.713], [1.919, 0.368, 23.116], [1.428, 8.645, 15.591], [0.102, 3.89, 18.083], [1.364, 0.275, 15.548], [8.465, 9.46, 13.689], [1.948, 2.062, 15.011], [0.96, 9.793, 13.594], [0.129, 2.836, 19.895], [5.918, 8.629, 13.533], [5.27, 5.917, 14.329], [7.54, 10.27, 16.076], [9.677, 1.097, 13.228], [3.714, 10.362, 15.67], [7.285, 4.055, 18.256], [3.7, 9.792, 17.551], [2.702, 8.18, 17.738], [1.686, 7.865, 14.01], [8.408, 0.611, 14.649], [0.689, 3.797, 13.017], [7.624, 4.523, 16.45]]}, "structure_after_r2SCAN": {"cell_angstrom": [10.5, 10.5, 29.0], "elements": "Si O Si Si Si O O Si O O Si O O O O O Si O Si O O O O Si O Si Si O O O O Si O O O Si Si Si O O O Si Si Si Si O Si O O O O O O Si O O Si O O O O O O O O O Si O O Si O O Hf Hf O O O O Hf O Hf O O O O O O O Hf O O O O Hf Hf O O O Hf Hf O O Hf Hf O O O Hf O O O O O O O Hf Hf O Hf O O O O O O O O Hf O Hf O Hf Hf O O Hf O Hf O Hf O Hf Hf O O O O O O O O O Ta Ta O W W O O", "tags": "000101000001100001110101011000110100001110110110101011000011010011101011212221211122111211212222122122212211221122212211112211121211211221221111111111111111111", "positions_angstrom": [[4.517, 4.554, 6.445], [3.075, 4.313, 7.138], [4.161, 9.939, 6.462], [8.5, 6.077, 12.875], [8.043, 7.101, 6.528], [3.97, 0.97, 10.528], [4.951, 3.144, 5.788], [3.866, 0.668, 8.943], [1.1, 3.578, 8.805], [8.564, 9.489, 8.893], [5.426, 1.963, 6.805], [9.935, 10.255, 11.157], [2.511, 3.322, 11.128], [9.339, 2.092, 8.533], [1.422, 2.11, 6.698], [8.844, 5.83, 5.931], [1.598, 0.598, 7.278], [7.927, 7.357, 13.658], [2.961, 1.808, 11.532], [7.845, 8.807, 11.422], [9.036, 8.365, 6.589], [6.719, 1.311, 13.948], [6.899, 2.22, 7.371], [8.76, 4.361, 15.424], [2.257, 0.732, 8.757], [5.957, 5.801, 11.401], [9.1, 9.097, 10.394], [7.51, 6.721, 8.025], [4.508, 1.939, 8.159], [8.569, 0.456, 6.636], [1.432, 8.03, 12.108], [0.486, 6.984, 11.287], [5.689, 4.797, 7.552], [9.153, 5.8, 18.751], [2.621, 10.382, 6.242], [6.006, 6.187, 8.324], [9.541, 4.578, 6.646], [8.461, 1.982, 7.152], [5.417, 4.584, 12.319], [5.689, 5.826, 9.837], [10.114, 7.824, 10.195], [9.264, 9.726, 7.426], [4.773, 4.848, 13.812], [5.067, 7.643, 13.441], [1.624, 3.633, 7.252], [1.511, 1.119, 11.687], [0.21, 0.482, 12.369], [5.227, 0.574, 5.99], [7.561, 5.777, 11.604], [0.638, 4.596, 6.387], [1.288, 5.67, 10.801], [5.017, 7.252, 7.603], [9.945, 6.452, 12.375], [7.576, 8.802, 13.042], [9.304, 4.631, 8.28], [4.519, 5.859, 5.454], [5.155, 7.275, 5.977], [0.322, 10.137, 7.471], [5.201, 7.156, 11.91], [3.813, 1.696, 12.914], [6.736, 7.377, 5.593], [10.295, 4.581, 16.018], [4.384, 8.617, 5.555], [4.37, 9.854, 8.101], [8.569, 4.905, 13.946], [10.166, 3.56, 10.762], [1.102, 4.141, 11.427], [8.979, 3.137, 6.13], [3.587, 8.226, 13.811], [10.008, 3.449, 9.165], [3.208, 4.994, 13.591], [8.408, 2.807, 15.283], [3.68, 3.738, 22.106], [2.086, 7.728, 19.351], [8.923, 2.327, 21.621], [3.682, 2.366, 23.581], [1.933, 4.856, 21.804], [3.712, 8.805, 20.085], [0.181, 3.742, 22.102], [7.336, 1.034, 19.356], [5.392, 2.305, 19.386], [2.006, 0.855, 17.539], [5.428, 2.328, 21.62], [3.678, 7.626, 23.552], [5.358, 9.069, 17.896], [8.852, 3.347, 18.043], [5.501, 3.998, 18.078], [1.935, 10.113, 21.792], [5.352, 7.77, 19.492], [0.199, 8.392, 19.851], [7.18, 5.186, 23.625], [1.814, 3.372, 18.028], [3.677, 5.184, 23.626], [0.183, 8.996, 22.072], [5.428, 6.334, 23.19], [8.929, 4.853, 21.81], [10.003, 0.803, 15.773], [3.686, 10.422, 23.61], [8.933, 1.072, 23.198], [7.098, 10.122, 17.919], [5.428, 4.854, 21.814], [0.182, 5.186, 23.619], [7.183, 8.993, 22.077], [1.848, 1.953, 19.444], [0.18, 7.626, 23.544], [5.426, 7.581, 21.598], [3.669, 0.938, 19.422], [8.846, 7.704, 19.374], [5.438, 10.111, 21.795], [1.932, 7.586, 21.594], [1.185, 6.714, 14.51], [3.914, 6.454, 19.076], [7.178, 2.368, 23.582], [0.184, 10.424, 23.61], [0.182, 2.367, 23.572], [9.034, 2.081, 19.611], [3.684, 8.994, 22.074], [7.178, 7.626, 23.553], [3.372, 4.777, 18.115], [3.678, 3.457, 19.892], [1.504, 5.94, 18.589], [2.938, 5.062, 16.298], [8.924, 7.582, 21.595], [7.187, 10.423, 23.616], [5.404, 1.153, 17.714], [6.798, 6.4, 18.988], [0.114, 0.969, 19.5], [1.932, 6.334, 23.183], [7.144, 8.82, 19.967], [7.178, 3.74, 22.107], [7.178, 3.571, 19.957], [4.865, 1.688, 14.501], [8.93, 6.334, 23.185], [8.578, 8.807, 17.826], [5.136, 3.6, 14.784], [5.435, 1.072, 23.199], [1.936, 2.33, 21.619], [1.712, 4.439, 14.731], [8.933, 10.111, 21.793], [1.936, 1.072, 23.196], [1.69, 9.105, 15.568], [0.136, 4.55, 18.121], [1.42, 0.7, 15.576], [8.504, 9.839, 13.814], [2.018, 2.479, 15.018], [0.913, 10.079, 13.578], [0.148, 3.537, 19.971], [6.014, 8.964, 13.525], [5.342, 6.318, 14.348], [7.556, 10.825, 16.157], [9.692, 1.456, 13.207], [3.825, 10.878, 15.763], [7.329, 4.731, 18.287], [3.74, 10.436, 17.662], [2.695, 8.846, 17.854], [1.773, 8.263, 13.984], [8.455, 1.044, 14.68], [0.793, 4.124, 12.997], [7.686, 5.049, 16.452]]}, "run_times": ["melt and quench of 2 cells with the learned potential PET-MAD, 64 runs (159 atoms): 2,509 to 5,052 s each on 4 vCPUs (AMD EPYC, Intel Xeon).", "r²SCAN relaxation, 128 runs (159 atoms): 104 to 680 s each on 16 vCPUs (AMD EPYC, Intel Xeon).", "HSE06 single point, 4 runs (159 atoms): 399 to 726 s each on 16 vCPUs (AMD EPYC)."]}